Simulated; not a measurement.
{"formula": "CeRhAs", "space_group": "Pnma", "property": "the elastic constants, and the bulk, shear and Young's moduli", "method": {"name": "small strains, starting from the crystal as relaxed in PBE+D3", "program": "our DFT code", "run_in": "PBE+D3", "as_run": ["Our DFT code strained the relaxed crystal, in PBE+D3."], "by_quantity": ["bulk modulus: PBE+D3, Hill's mean"], "in_general": "The cell is strained slightly along each independent direction, its atoms are relaxed, and the elastic constants are read from the stresses, in the ground state's own method and magnetic order. The moduli are Hill's means for a dense polycrystal at 0 K. They say how a perfect crystal gives at first, and nothing of when it yields or breaks. Our DFT code, VASP or ABINIT gives the forces and stresses, and our own scripts fit the constants to them. Outside our DFT code they also relax the atoms, and they correct VASP's stress for its cutoff."}, "notes": ["Our DFT code strained the relaxed crystal, in PBE+D3."], "caution": "Some of these results are doubtful; see the notes after them.", "structure": {"cell": {"a": 7.081, "b": 4.348, "c": 7.409}, "sites": [["Ce", "4c", -0.0073, 0.25, 0.2094], ["Rh", "4c", 0.2188, 0.25, 0.5779], ["As", "4c", 0.2992, 0.25, 0.9093]], "relaxed_in": "PBE+D3", "starting_structure": "a measured one from the Crystallography Open Database"}, "values": {"bulk_modulus_in_GPa": 115, "shear_modulus_in_GPa": 43, "Young's_modulus_in_GPa": 115}, "notes_on_the_results": {"notes": ["Elastic constants in GPa (atoms relaxed under strains of about 2%, x along a and y in the plane of a and b): C₁₁ = 103, C₁₂ = 75.9, C₁₃ = 100, C₂₂ = 224, C₂₃ = 144, C₃₃ = 224, C₄₄ = 53.8, C₅₅ = 49.7, C₆₆ = 47.9.", "A polycrystal, by Hill's mean: bulk modulus 115 GPa, shear modulus 43.0 GPa, Young's modulus 115 GPa, Poisson's ratio 0.33.", "A strain moves atoms by up to 0.09 Å, so a constant may depend on the strain's size."]}, "run_times": {"this_calculation": ["Our DFT code, PBE+D3 relaxation in a fixed cell for the elastic constants, 7 runs (12 atoms, 1,440 k-points): from 1.8 min (4 steps) to 8.9 min (6 steps) on 16 vCPUs, summing to 33 min.", "Our DFT code, PBE+D3 single point for the elastic constants (12 atoms, 1,440 k-points): 65 s on 16 vCPUs (Intel Xeon).", "Together these used 9.0 vCPU-hours."]}}